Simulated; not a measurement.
{"formula": "Ti2CrMn5B2", "space_group": "P4/mbm", "property": "orbital make-up of the electronic states", "method": {"name": "r²SCAN, with Löwdin's projections of the states", "program": "our DFT code", "known_error": "In our tests on 61 crystals, our DFT code and VASP agreed within 0.05 eV on a centre and 1 point on a share nine times in ten, but another choice of orbitals often changes a share by 10 to 60% of itself, and typically moves a centre by 0.1 eV, or by 0.3 for an early metal's d and 0.7 for a metal's p."}, "notes": ["Our DFT code projects the states on free atoms' orbitals, made orthogonal by Löwdin's method, and our own script averages over energy, so counts and shares are approximate.", "A shell's centre is the mean energy of the middle 80% of its filled states, over all its element's atoms, and its marks are the means around their 10% and 90% points. Its count includes its share of the bonds, so a formally empty shell has one too.", "Energies are from the Fermi level, and states are counted down to −12 eV, or −17 for Ti 3d, Cr 3d and B 2p. A shell may have gaps between its marks, so its centre is a mean and needn't be a level. Weight in a distant band can pull a mark far out, and the centre too.", "Densities of states are of both spins, and are converged to about 5%, except beside narrow peaks and in dips. Those at the Fermi level are averaged over about 0.1 eV, so beside a steep edge they take in its tail.", "The rest of the states lies in shells that aren't named, such as most elements' outer s, or in no orbital, as between the atoms. Most metals' empty p shells aren't projected on, so their neighbours' counts and shares take in part of that weight.", "The remaining notes are on the crystal's structure and ground state.", "r²SCAN puts the magnetic metals Cr, Fe and Co too low in energy beside many of their compounds, so one that has been made can seem unstable, most of all where that element is among its competing phases.", "r²SCAN can give a metal moments that are too large, or that the real one lacks, and can choose the wrong order."], "structure": {"cell": {"a": 8.684, "c": 3.005}, "sites": [["Ti", "4g", 0.1681, 0.6681, 0], ["Cr", "2a", 0, 0, 0], ["Mn", "2c", 0, 0.5, 0.5], ["Mn", "8j", 0.0692, 0.2134, 0.5], ["B", "4g", 0.3772, 0.8772, 0]], "relaxed_in": "r²SCAN", "starting_structure": "a calculated one from the Alexandria database"}, "values": {"filled_shells": {"Ti 3d": {"electrons_per_atom": 2.9, "centre_eV": -2.07, "lower_mark_eV": -4.7, "upper_mark_eV": -0.5}, "Cr 3d": {"electrons_per_atom": 5.1, "centre_eV": -2.79, "lower_mark_eV": -4.1, "upper_mark_eV": -1.4}, "Mn 3d": {"electrons_per_atom": 5.8, "centre_eV": -2.52, "lower_mark_eV": -4.5, "upper_mark_eV": -0.8}, "B 2p": {"electrons_per_atom": 2.8, "centre_eV": -3.87, "lower_mark_eV": -5.9, "upper_mark_eV": -1.5}}, "states_at_the_fermi_level_per_eV_per_atom": 0.5, "mean_states_per_eV_per_atom_in_ranges_from_the_fermi_level": {"−1.5 to 0 eV": 0.72, "−0.3 to 0 eV": 0.52, "0 to 0.3 eV": 0.49, "0 to 1.5 eV": 0.97}, "shares_at_the_fermi_level_percent": {"Mn 3d": 59, "Ti 3d": 23, "Cr 3d": 7, "B 2p": 3, "the rest": 8}, "states_at_the_fermi_level_per_eV_per_atom_of_its_element": {"Ti 3d": 0.58, "Cr 3d": 0.33, "Mn 3d": 0.59, "B 2p": 0.075}}, "ground_state": {"method": "r²SCAN", "program": "our DFT code", "energy_above_hull_meV_per_atom": 72, "magnetic_order": "ferrimagnetic"}, "notes_on_the_results": {"notes": ["Within 1.5 eV of the Fermi level the density of states, per eV and atom and averaged over about 0.1 eV, is highest (1.54) at +1.10 eV. Within 1.5 eV of the Fermi level it is lowest (0.45) at +0.10 eV."]}, "run_times": {"this_property": ["Our DFT code, r²SCAN single point with density of states (20 atoms, 192 k-points, 1,408-point k-mesh for the density of states, spin-polarised): 1.7 min on 16 vCPUs (AMD EPYC)."]}}